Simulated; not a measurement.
{"formula": "CdRuO4", "space_group": "P2/c", "property": "Mössbauer parameters", "of": {"nucleus": "99Ru"}, "method": {"name": "r²SCAN", "program": "dft", "known_error": "In our tests its isomer shifts missed 11 measured ones by 0.06 mm/s on average, of a range of 1.9."}, "notes": ["The parameters are for atoms at rest. Velocities are for the γ ray of 89.4 keV. The coupling is eQVzz, for the excited level's tabulated quadrupole moment Q of +231 mb (Stone, IAEA, INDC(NDS)-0833, 2021).", "The hyperfine field rests on the calculated magnetic order, leaves out its orbital and dipolar parts, which can be as large, and isn't given as a value. In our tests on two oxides, with parallel spins, it was 0.9 and 2.9 times the measured one.", "The isomer shift is against Ru metal, from the density at the nucleus by a straight line that is fitted to the measured shifts of 11 sites. Four of those are complex ions, which we calculated in salts of our own choice. We haven't compared this nucleus's calculated couplings with measured ones.", "The gradients are those of the magnetic state, whose order, uneven filling of the orbitals or slight distortion can give a site a gradient or an asymmetry that the structure's symmetry forbids.", "The gradient at Ru depends on how its open d shell is filled, which spin–orbit coupling, left out here, can change. In our tests on four salts of Fe with nearly degenerate d orbitals, the splittings were mostly 1.6 to 3 times too large.", "The remaining notes are on the crystal's structure and ground state.", "r²SCAN can choose the wrong magnetic order, or give one to a crystal that really has none."], "caution": "The crystal's structure or ground state is in some doubt; see the notes after the results.", "values": {"sites": {"Ru": {"isomer_shift_mm_per_s": 0.28, "quadrupole_coupling_mm_per_s": -0.78, "Vzz_1e21_V_per_m2": -10.1, "asymmetry": 0.26, "Vzz_axis": "at 70° to its shortest bond (to O)", "contact_hyperfine_field_T": null}}}, "structure": {"cell": {"a": 4.997, "b": 5.704, "c": 5.188, "beta": 93.36}, "sites": [["Cd", "2e", 0, 0.1888, 0.25], ["Ru", "2f", 0.5, 0.6584, 0.25], ["O", "4g", 0.2472, 0.1446, 0.6239], ["O", "4g", 0.3064, 0.3928, 0.061]], "relaxed_in": "r²SCAN", "starting_structure": "a calculated one from the Open Quantum Materials Database"}, "ground_state": {"method": "r²SCAN", "program": "dft", "energy_above_hull_meV_per_atom": 77, "magnetic_order": "antiferromagnetic"}, "notes_on_the_results": {"notes": ["At Ru the calculation gives a contact hyperfine field of size 28.6 T.", "By Löwdin's projections, Ru's d orbitals hold 5.90 electrons, and dxy + dx²−y² − (dxz + dyz)/2 − dz² is −0.25, with z along the axis of Vzz. These counts move charge from anions to cations, so they compare only between sites with like neighbours, and to about 0.03 electron. A positive imbalance makes Vzz more positive, but uneven p orbitals, which aren't counted, often outweigh it.", "The remaining notes are on the crystal's structure and ground state.", "In its magnetic order, a distortion strains the crystal by up to 0.4% and shifts atoms by up to 0.03 Å, which is averaged out in the structure that is given.", "Without a U, the gap in r²SCAN of a compound with moments on an open d shell can be several times too narrow.", "The ground state leaves out spin–orbit coupling, which is strong on Ru, and can change or remove the moments, and with them the order and any gap."]}, "run_times": {"this_property": ["r²SCAN single point with electric field gradients (24 atoms, 128 k-points, spin-polarised): 38 s on 16 vCPUs (Intel Xeon).", "r²SCAN single point (24 atoms, 128 k-points, spin-polarised): 54 s on 16 vCPUs (Intel Xeon).", "Together these used 25 vCPU-minutes."]}}